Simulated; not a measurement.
{"formula": "GdSCl", "space_group": "P2_1/c", "property": "Bader charges", "method": {"name": "r²SCAN+rVV10, with Bader's analysis of the density", "program": "our DFT code", "known_error": "In our tests on over 100 crystals, our DFT code's and VASP's mean charges of an element differed by 0.01 e in the median, and by about 0.3 e at most, in perchlorates, where our DFT code's match a calculation with all the electrons."}, "notes": ["A Bader charge is not an oxidation state: in a salt it's usually smaller, and in an alloy it also counts how the atoms share the space.", "Our own script averages the atoms' charges, and gives any maximum of the density on a bond between two like atoms of a non-metal or metalloid to those atoms.", "The remaining notes are on the crystal's structure and ground state.", "The gap in r²SCAN+rVV10 is typically 20 to 30% too narrow, by our tests.", "r²SCAN+rVV10 can choose the wrong magnetic order, or give one to a crystal that really has none."], "caution": "The crystal's structure or ground state is in some doubt; see the notes after the results.", "values": {"mean_charges_e": {"Gd": 2.0, "S": -1.24, "Cl": -0.75}, "mean_basin_volumes_Å3": {"Gd": 16.5, "S": 28.9, "Cl": 29.6}}, "structure": {"cell": {"a": 6.649, "b": 6.739, "c": 6.817, "beta": 100.59}, "sites": [["Gd", "4e", 0.1891, 0.0442, 0.2929], ["S", "4e", 0.0647, 0.7419, 0.5115], ["Cl", "4e", 0.4334, 0.1562, 0.6709]], "relaxed_in": "r²SCAN+rVV10", "starting_structure": "a calculated one from the Open Quantum Materials Database"}, "ground_state": {"method": "r²SCAN+rVV10", "program": "our DFT code", "energy_above_hull_meV_per_atom": 1, "magnetic_order": "antiferromagnetic", "kind_of_order_is_decided_in_this_method": false}, "notes_on_the_results": {"notes": ["The remaining notes are on the crystal's structure and ground state.", "The magnetic order is undecided, since the lowest states are too close to rank with confidence.", "The gap depends on the order: in r²SCAN+rVV10 and on the same k-points, another state, with a net moment of 3.5 μB per formula unit, has a gap that is 0.06 eV narrower."]}, "run_times": {"this_property": ["Our DFT code, r²SCAN+rVV10 single point with Bader charges (12 atoms, 126 k-points, spin-polarised): 2.3 min on 16 vCPUs (Intel Xeon)."]}}